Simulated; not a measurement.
{"formula": "C22H24O6S2", "space_group": "P-1", "property": "effective masses", "method": {"name": "r²SCAN+rVV10 without spin–orbit coupling or phonons, as the bare bands' conductivity masses, averaged over each edge's carriers at 300 K", "program": "The DFT code and BoltzTraP2 26.3.1"}, "notes": ["A carrier's mass is the harmonic mean over directions.", "The distance to the next band is the least at one k-point, among the states within 0.1 eV of the edge.", "A density-of-states mass gives the effective density of states at 300 K, and can lie under the conductivity mass where a band isn't parabolic.", "Values are capped at 50 mₑ. A heavier mass is only rough, and the interpolation's noise can make it far too light.", "Coordinates of k are in the reciprocal axes of the conventional cell.", "The remaining notes are on the crystal's structure and ground state.", "In a crystal of molecules, the gap in r²SCAN+rVV10 was typically 35 to 45% narrower than by G₀W₀ in our tests."], "structure": {"cell": {"a": 5.522, "b": 7.252, "c": 12.322, "alpha": 90.37, "beta": 93.38, "gamma": 100.49}, "sites": [["C", "2i", 0.0147, 0.2736, 0.1286], ["C", "2i", 0.0233, 0.688, 0.7632], ["C", "2i", 0.164, 0.4186, 0.3022], ["C", "2i", 0.171, 0.8286, 0.0459], ["C", "2i", 0.2467, 0.335, 0.0884], ["C", "2i", 0.2913, 0.8538, 0.4922], ["C", "2i", 0.325, 0.0101, 0.4114], ["C", "2i", 0.3689, 0.9323, 0.2998], ["C", "2i", 0.3938, 0.4879, 0.2622], ["C", "2i", 0.4111, 0.3925, 0.6658], ["C", "2i", 0.4328, 0.4416, 0.1554], ["H", "2i", 0.0354, 0.9101, 0.0714], ["H", "2i", 0.1304, 0.448, 0.3858], ["H", "2i", 0.1263, 0.6861, 0.0769], ["H", "2i", 0.1555, 0.0678, 0.4055], ["H", "2i", 0.2021, 0.7392, 0.732], ["H", "2i", 0.2166, 0.8188, 0.2746], ["H", "2i", 0.232, 0.435, 0.669], ["H", "2i", 0.2836, 0.2994, 0.0062], ["H", "2i", 0.355, 0.8943, 0.0773], ["H", "2i", 0.3719, 0.0462, 0.242], ["H", "2i", 0.3879, 0.5112, 0.8764], ["H", "2i", 0.4584, 0.4001, 0.5811], ["O", "2i", 0.1063, 0.7353, 0.4862], ["O", "2i", 0.1828, 0.8244, 0.9306], ["O", "2i", 0.4788, 0.8341, 0.5621], ["S", "2i", 0.3393, 0.1468, 0.7064]], "relaxed_in": "r²SCAN+rVV10", "starting_structure": "a measured one from the Crystallography Open Database"}, "values": {"electron_mass_mₑ": 8.9, "electron_masses_by_direction_mₑ": {"at 15° from the normal to the bc plane": 5.1, "at 15° from b": 7.7, "at 2° from the normal to the ab plane": "over 50"}, "electron_density_of_states_mass_mₑ": 5.9, "effective_density_of_conduction_states_at_300_K_per_cm3": 3.6e+20, "conduction_bottom_at": "zone-boundary point k = (0.5, 0, −0.5)", "distance_to_the_next_conduction_band_eV": 0.06, "hole_mass_mₑ": 4.5, "hole_masses_by_direction_mₑ": {"at 12° from [110]": 2.1, "at 14° from c": 7.1, "at 16° from [1−10]": 19}, "hole_density_of_states_mass_mₑ": 5.4, "effective_density_of_valence_states_at_300_K_per_cm3": 3.2e+20, "valence_top_at": "zone-boundary point k = (0.5, 0, −0.5)", "distance_to_the_next_valence_band_eV": 0.01}, "ground_state": {"method": "r²SCAN+rVV10", "program": "dft", "energy_above_hull_meV_per_atom": 199, "magnetic_order": "none"}, "notes_on_the_results": {"notes": ["Electrons, whose edge lies at the zone-boundary point k = (0.5, 0, −0.5): 5.09 mₑ at 15° from the normal to the bc plane, 7.70 at 15° from b and 100 at 2° from the normal to the ab plane, with a harmonic mean of 8.92. Their density-of-states mass, with all bands and valleys, is 5.87 mₑ. At the edge's own wavevector, the next band lies 0.35 eV higher. Among the states within 0.1 eV of the edge, that vertical distance falls to about 0.06 eV."], "on_the_method": {"known_error": "We have no test on crystals of molecules or on bands as narrow as its electrons' and holes', whose masses depend strongly on the functional, and whose real carriers often hop as small polarons."}}, "run_times": {"this_property": ["r²SCAN+rVV10 single point with band energies, 5 runs (54 atoms, 24 k-points): from 10 s (bands at 7 k-points) to 72 s (bands at 320 k-points) on 16 vCPUs (Intel Xeon), summing to 3.7 min.", "BoltzTraP2, band interpolation and Boltzmann transport (54 atoms, 6 bands, 315 irreducible k-points): 4 s on 4 vCPUs (Intel Xeon).", "Together these used 59 vCPU-minutes."]}}